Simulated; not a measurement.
{"formula": "KSn2Br5", "space_group": "I4/mcm", "property": "lattice thermal conductivity", "of": {"temperature_K": 600}, "method": {"name": "the phonons' Boltzmann equation by relaxation times, with three-phonon and isotope scattering, and wave-like tunnelling between branches, on forces from r²SCAN+rVV10", "program": "The DFT code and phono3py 4.13, with our own scripts for the force constants", "known_error": "In our tests near 300 K, some in PBEsol, crystals that were too anharmonic for this method or had imaginary modes came out at 0.3 to 4 times the measured value."}, "notes": ["The crystal is taken as perfectly ordered, and any mixing of its elements on one kind of site, as in a solid solution, would usually lower the conductivity, and greatly if their masses differ widely.", "Wavevectors q are in the reciprocal axes of the conventional cell.", "The values leave out spin–orbit coupling.", "The remaining notes are on the crystal's structure and ground state.", "The gap of a halide in r²SCAN+rVV10 is typically 25 to 35% too narrow, by our tests."], "caution": "Some of these results are doubtful; see the notes after them.", "structure": {"cell": {"a": 8.284, "c": 14.345}, "sites": [["K", "4a", 0, 0, 0.25], ["Sn", "8h", 0.1746, 0.6746, 0], ["Br", "4c", 0, 0, 0], ["Br", "16l", 0.162, 0.662, 0.3609]], "relaxed_in": "r²SCAN+rVV10", "starting_structure": "a calculated one from the Materials Project"}, "values": {"conductivity_W_per_m_K": null}, "ground_state": {"method": "r²SCAN+rVV10", "program": "dft", "energy_above_hull_meV_per_atom": 0, "magnetic_order": "none"}, "notes_on_the_results": {"notes": ["The conductivity isn't settled, since the fitted force constants give imaginary phonons, among them one of 15i cm⁻¹ at q = (1/2, 1/2, 0) (in the Brillouin zone of I4/mcm), moving the atoms mostly perpendicular to c, with 92% of its kinetic energy on Sn, so the crystal may be unstable at 0 K in this method, though the error from the fit or the k-points can be as large in a soft mode.", "With the imaginary modes simply left out, phono3py gives 0.31 W/(m K) at 600 K, as a mean over directions, with principal values from 0.21 to 0.35. That is by relaxation times and tunnelling, and without four-phonon scattering. It may be far off, and counts as no value. In our test in DFT, five real crystals with modes of up to 110i cm⁻¹ came out at 0.3 to 1.9 times their measured conductivities.", "In its harmonic spectrum, by frozen waves, a mode at Γ or on the zone's boundary is too soft, beside the calculation's noise, to be sure of its frequency or that it's real."]}, "run_times": {"this_property": ["Drawing of randomly displaced supercells: 2 s on 4 vCPUs (AMD EPYC).", "r²SCAN+rVV10 single point, 68 runs: from 7 s (64 atoms, 2 k-points) to 31 s (80 atoms, 2 k-points) on 16 vCPUs, summing to 14 min.", "r²SCAN+rVV10 single point, 4 runs: from 18 s (48 atoms, 2 k-points) to 22 s (64 atoms, 1 k-point) on 4 vCPUs (AMD EPYC), summing to 80 s.", "r²SCAN DFPT permittivity and Born charges with their ground state (16 atoms, 32 k-points, further k-points of its own for the field's response): 17 s on 16 vCPUs (AMD EPYC).", "phono3py, harmonic phonons, after a fit of force constants to given forces (16 atoms, 490 q-points): 35 s on 16 vCPUs (AMD EPYC).", "phono3py, phonon Boltzmann transport by relaxation times with three-phonon scattering, after a fit of force constants to given forces (16 atoms, 490 q-points): 2.1 min on 16 vCPUs (AMD EPYC).", "Together these used 4.6 vCPU-hours."]}}